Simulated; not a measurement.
{"formula": "Ti2V11", "space_group": "R-3m", "property": "magnetic ground state among collinear orders", "method": {"name": "r²SCAN", "program": "dft", "known_error": "On metals of V to Ni other than oxides and halides in our tests, it told rightly whether a magnet has a net moment or is an antiferromagnet in 82 of 96, made strong magnets' net moments 14% too large on average, and gave moments to 13 of 22 that have no magnetic order. Its competing phases and elements may have used any of our builds. Put on one zero, their energies agreed within 0.13 meV per atom in nine of ten, but about one magnetic run in fifty ended in another state."}, "notes": ["The moments are spins alone, and a site's is that within a sphere whose radius is about 0.4 of its atom's shortest bond.", "A label such as V1 counts that element's sites, in the structure's order.", "Moments that are too large can reverse the polarisation's sign, as they do in iron.", "In our tests r²SCAN made most magnetic metals' net moments too large, a few by over half. A weak moment can be several times too large, and even a large one may not be real."], "caution": "Some of these results are doubtful; see the notes after them.", "values": {"magnetic_order": "ferrimagnetic", "kind_of_order_is_decided_in_this_method": true, "net_moment_μB_per_formula_unit": 1.48, "magnetisation_T": 0.093, "site_moments_μB": {"Ti": -0.6, "V1": 0.2, "V2": -0.07, "V3": 1.18, "V4": -0.04}, "spin_polarisation_at_fermi_level_percent": -6, "list_of_orders": [{"order": "the ground state's order (spins opposed in none of the V3–V3 pairs at 2.41 Å and all of the Ti–V3 pairs at 3.06 Å)", "energy_meV_per_magnetic_atom": 0}, {"order": "spins opposed in all of the V3–V3 pairs at 2.41 Å and all of the V2–V3 pairs at 2.82 Å (no moment on Ti)", "energy_meV_per_magnetic_atom": 49}, {"order": "spins opposed in all of the V3–V3 pairs at 2.41 Å (no moment on Ti and 0.5 μB on only half of the V)", "energy_meV_per_magnetic_atom": 50}]}, "structure": {"cell": {"a": 4.875, "c": 26.998}, "sites": [["Ti", "6c", 0, 0, 0.1669], ["V", "3a", 0, 0, 0], ["V", "6c", 0, 0, 0.351], ["V", "6c", 0, 0, 0.4554], ["V", "18h", 0.1642, 0.8358, 0.7402]], "relaxed_in": "r²SCAN", "starting_structure": "a calculated one from the Open Quantum Materials Database"}, "ground_state": {"method": "r²SCAN", "program": "dft", "energy_above_hull_meV_per_atom": 94}, "notes_on_the_results": {"notes": ["By their coarse meshes of k-points, the list's energies can be several meV off.", "The polarisation is averaged over about 0.1 eV, and is negative since it favours the minority spin.", "Spins are parallel out to 2.81 Å, and opposed in all of the Ti–V3 pairs at 3.06 Å. That leaves out the V atoms with smaller moments.", "This is the lowest state found from 16 collinear starts. The list's distances and energies, per magnetic atom, are from rougher runs with fewer k-points, on the structure relaxed from parallel spins. Some spins of a parallel start turned over by themselves, so there is no relaxed parallel state to compare with. The list leaves out the state without moments, which lies at +53. The atoms that count as magnetic here are all of the Ti and 2/11 of the V."]}}